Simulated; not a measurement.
{"formula": "Ca3NbO6", "space_group": "P2_1/c", "property": "shifts of the vibrations at Γ with pressure", "method": {"name": "harmonic modes at Γ, from force constants by displacements in r²SCAN, in cells with 2% less and more volume, with the shape and atoms relaxed, in the same magnetic order", "program": "The DFT code, with our own scripts for the modes and their slopes", "known_error": "In our only test on a metal, Sb, the slope was nearly twice the measured one, while in 14 insulators without moments, half of 62 measured slopes, all under 10 cm⁻¹ per GPa, were met within 0.4."}, "notes": ["A Grüneisen parameter is −d ln ν/d ln V, and a slope is that times the frequency over the bulk modulus, both at zero pressure and 0 K.", "A line whose frequency is imaginary or zero is given no shift.", "In our tests, two codes' Grüneisen parameters differed by up to 0.15 for lines above 170 cm⁻¹, and mostly by up to 0.4 for those from 90 to 150, and none under 90 was compared. For a line near 90 cm⁻¹ that pressure softens fast, they were −5.9 and −4.4.", "The cell's angles change too, so the axes' changes needn't add up to the volume's.", "A negative frequency is an imaginary one.", "The k-points can move a metal's low modes far: in our tests a denser mesh raised one by half in one metal, and made a large imaginary one real in another.", "The remaining notes are on the crystal's structure and ground state.", "r²SCAN can give a metal moments that are too large, or that the real one lacks, and can choose the wrong order."], "caution": "Some of these results are doubtful; see the notes after them.", "values": {"highest_mode_slope_cm-1_per_GPa": null, "highest_mode_gruneisen_parameter": null, "least_gruneisen_parameter_of_modes_from_50_cm-1": null, "modes": [{"frequency_cm-1": -319, "symmetry": "Au", "allowed_in": "infrared", "gruneisen_parameter": null, "slope_cm-1_per_GPa": null, "kinetic_energy_and_motion": "Nb 52%, O 37%; bends NbO₆ groups"}, {"frequency_cm-1": -296, "symmetry": "Bu", "allowed_in": "infrared", "gruneisen_parameter": null, "slope_cm-1_per_GPa": null, "kinetic_energy_and_motion": "Nb 58%, O 34%; bends NbO₆ groups"}, {"frequency_cm-1": -130, "symmetry": "Au", "allowed_in": "infrared", "gruneisen_parameter": null, "slope_cm-1_per_GPa": null, "kinetic_energy_and_motion": "Nb 77%, O 20%; bends NbO₆ groups"}, {"frequency_cm-1": -116, "symmetry": "Bu", "allowed_in": "infrared", "gruneisen_parameter": null, "slope_cm-1_per_GPa": null, "kinetic_energy_and_motion": "Nb 49%, O 43%; bends NbO₆ groups"}, {"frequency_cm-1": 76, "symmetry": "Bu", "allowed_in": "infrared", "gruneisen_parameter": null, "slope_cm-1_per_GPa": null, "kinetic_energy_and_motion": "O 49%, Ca 34%, Nb 16%"}, {"frequency_cm-1": 98, "symmetry": "Au", "allowed_in": "infrared", "gruneisen_parameter": null, "slope_cm-1_per_GPa": null, "kinetic_energy_and_motion": "O 44%, Nb 28%, Ca 28%; shifts NbO₆ groups"}, {"frequency_cm-1": 106, "symmetry": "Ag", "allowed_in": "Raman", "gruneisen_parameter": null, "slope_cm-1_per_GPa": null, "kinetic_energy_and_motion": "Ca 54%, O 46%"}, {"frequency_cm-1": 126, "symmetry": "Bg", "allowed_in": "Raman", "gruneisen_parameter": null, "slope_cm-1_per_GPa": null, "kinetic_energy_and_motion": "Ca 52%, O 48%"}, {"frequency_cm-1": 129, "symmetry": "Au", "allowed_in": "infrared", "gruneisen_parameter": null, "slope_cm-1_per_GPa": null, "kinetic_energy_and_motion": "Ca 75%, O 18%"}, {"frequency_cm-1": 137, "symmetry": "Bu", "allowed_in": "infrared", "gruneisen_parameter": null, "slope_cm-1_per_GPa": null, "kinetic_energy_and_motion": "Ca 43%, Nb 39%, O 19%"}, {"frequency_cm-1": 148, "symmetry": "Au", "allowed_in": "infrared", "gruneisen_parameter": null, "slope_cm-1_per_GPa": null, "kinetic_energy_and_motion": "Ca 73%, O 20%"}, {"frequency_cm-1": 160, "symmetry": "Ag", "allowed_in": "Raman", "gruneisen_parameter": null, "slope_cm-1_per_GPa": null, "kinetic_energy_and_motion": "O 62%, Ca 38%; turns NbO₆ groups"}, {"frequency_cm-1": 162, "symmetry": "Bu", "allowed_in": "infrared", "gruneisen_parameter": null, "slope_cm-1_per_GPa": null, "kinetic_energy_and_motion": "Ca 77%"}, {"frequency_cm-1": 165, "symmetry": "Au", "allowed_in": "infrared", "gruneisen_parameter": null, "slope_cm-1_per_GPa": null, "kinetic_energy_and_motion": "O 50%, Nb 32%, Ca 18%; bends NbO₆ groups"}, {"frequency_cm-1": 170, "symmetry": "Bg", "allowed_in": "Raman", "gruneisen_parameter": null, "slope_cm-1_per_GPa": null, "kinetic_energy_and_motion": "Ca 55%, O 45%"}, {"frequency_cm-1": 189, "symmetry": "Au", "allowed_in": "infrared", "gruneisen_parameter": null, "slope_cm-1_per_GPa": null, "kinetic_energy_and_motion": "Ca 68%, O 30%"}, {"frequency_cm-1": 193, "symmetry": "Bg", "allowed_in": "Raman", "gruneisen_parameter": null, "slope_cm-1_per_GPa": null, "kinetic_energy_and_motion": "O 68%, Ca 32%; turns NbO₆ groups"}, {"frequency_cm-1": 195, "symmetry": "Ag", "allowed_in": "Raman", "gruneisen_parameter": null, "slope_cm-1_per_GPa": null, "kinetic_energy_and_motion": "Ca 84%, O 16%"}, {"frequency_cm-1": 208, "symmetry": "Au", "allowed_in": "infrared", "gruneisen_parameter": null, "slope_cm-1_per_GPa": null, "kinetic_energy_and_motion": "O 62%, Ca 28%"}, {"frequency_cm-1": 214, "symmetry": "Bu", "allowed_in": "infrared", "gruneisen_parameter": null, "slope_cm-1_per_GPa": null, "kinetic_energy_and_motion": "Ca 53%, O 33%"}, {"frequency_cm-1": 222, "symmetry": "Bg", "allowed_in": "Raman", "gruneisen_parameter": null, "slope_cm-1_per_GPa": null, "kinetic_energy_and_motion": "O 60%, Ca 40%; turns NbO₆ groups"}, {"frequency_cm-1": 231, "symmetry": "Bg", "allowed_in": "Raman", "gruneisen_parameter": null, "slope_cm-1_per_GPa": null, "kinetic_energy_and_motion": "Ca 87%"}, {"frequency_cm-1": 236, "symmetry": "Au", "allowed_in": "infrared", "gruneisen_parameter": null, "slope_cm-1_per_GPa": null, "kinetic_energy_and_motion": "Ca 49%, O 31%, Nb 21%"}, {"frequency_cm-1": 236, "symmetry": "Bu", "allowed_in": "infrared", "gruneisen_parameter": null, "slope_cm-1_per_GPa": null, "kinetic_energy_and_motion": "Ca 64%, O 32%"}, {"frequency_cm-1": 238, "symmetry": "Ag", "allowed_in": "Raman", "gruneisen_parameter": null, "slope_cm-1_per_GPa": null, "kinetic_energy_and_motion": "O 63%, Ca 37%; turns NbO₆ groups"}, {"frequency_cm-1": 253, "symmetry": "Ag", "allowed_in": "Raman", "gruneisen_parameter": null, "slope_cm-1_per_GPa": null, "kinetic_energy_and_motion": "Ca 62%, O 38%"}, {"frequency_cm-1": 258, "symmetry": "Bu", "allowed_in": "infrared", "gruneisen_parameter": null, "slope_cm-1_per_GPa": null, "kinetic_energy_and_motion": "O 52%, Ca 44%"}, {"frequency_cm-1": 268, "symmetry": "Bu", "allowed_in": "infrared", "gruneisen_parameter": null, "slope_cm-1_per_GPa": null, "kinetic_energy_and_motion": "Ca 74%, O 22%"}, {"frequency_cm-1": 274, "symmetry": "Au", "allowed_in": "infrared", "gruneisen_parameter": null, "slope_cm-1_per_GPa": null, "kinetic_energy_and_motion": "Ca 67%, O 19%"}, {"frequency_cm-1": 278, "symmetry": "Au", "allowed_in": "infrared", "gruneisen_parameter": null, "slope_cm-1_per_GPa": null, "kinetic_energy_and_motion": "Ca 62%, O 37%"}, {"frequency_cm-1": 282, "symmetry": "Bg", "allowed_in": "Raman", "gruneisen_parameter": null, "slope_cm-1_per_GPa": null, "kinetic_energy_and_motion": "O 77%, Ca 23%; turns NbO₆ groups"}, {"frequency_cm-1": 286, "symmetry": "Bu", "allowed_in": "infrared", "gruneisen_parameter": null, "slope_cm-1_per_GPa": null, "kinetic_energy_and_motion": "O 37%, Nb 32%, Ca 31%"}, {"frequency_cm-1": 287, "symmetry": "Ag", "allowed_in": "Raman", "gruneisen_parameter": null, "slope_cm-1_per_GPa": null, "kinetic_energy_and_motion": "O 84%, Ca 16%"}, {"frequency_cm-1": 300, "symmetry": "Au", "allowed_in": "infrared", "gruneisen_parameter": null, "slope_cm-1_per_GPa": null, "kinetic_energy_and_motion": "O 49%, Ca 42%"}, {"frequency_cm-1": 300, "symmetry": "Bu", "allowed_in": "infrared", "gruneisen_parameter": null, "slope_cm-1_per_GPa": null, "kinetic_energy_and_motion": "O 60%, Ca 39%"}, {"frequency_cm-1": 326, "symmetry": "Bu", "allowed_in": "infrared", "gruneisen_parameter": null, "slope_cm-1_per_GPa": null, "kinetic_energy_and_motion": "O 66%, Ca 31%"}, {"frequency_cm-1": 331, "symmetry": "Au", "allowed_in": "infrared", "gruneisen_parameter": null, "slope_cm-1_per_GPa": null, "kinetic_energy_and_motion": "O 83%; bends NbO₆ groups"}, {"frequency_cm-1": 344, "symmetry": "Ag", "allowed_in": "Raman", "gruneisen_parameter": null, "slope_cm-1_per_GPa": null, "kinetic_energy_and_motion": "O 94%; bends NbO₆ groups"}, {"frequency_cm-1": 357, "symmetry": "Au", "allowed_in": "infrared", "gruneisen_parameter": null, "slope_cm-1_per_GPa": null, "kinetic_energy_and_motion": "O 80%, Ca 19%; bends NbO₆ groups"}, {"frequency_cm-1": 364, "symmetry": "Bg", "allowed_in": "Raman", "gruneisen_parameter": null, "slope_cm-1_per_GPa": null, "kinetic_energy_and_motion": "O 94%; bends NbO₆ groups"}, {"frequency_cm-1": 378, "symmetry": "Bu", "allowed_in": "infrared", "gruneisen_parameter": null, "slope_cm-1_per_GPa": null, "kinetic_energy_and_motion": "O 89%; bends NbO₆ groups"}, {"frequency_cm-1": 404, "symmetry": "Ag", "allowed_in": "Raman", "gruneisen_parameter": null, "slope_cm-1_per_GPa": null, "kinetic_energy_and_motion": "O 99%; bends NbO₆ groups"}, {"frequency_cm-1": 421, "symmetry": "Bg", "allowed_in": "Raman", "gruneisen_parameter": null, "slope_cm-1_per_GPa": null, "kinetic_energy_and_motion": "O 96%; bends NbO₆ groups"}, {"frequency_cm-1": 426, "symmetry": "Ag", "allowed_in": "Raman", "gruneisen_parameter": null, "slope_cm-1_per_GPa": null, "kinetic_energy_and_motion": "O 100%; bends NbO₆ groups"}, {"frequency_cm-1": 452, "symmetry": "Bg", "allowed_in": "Raman", "gruneisen_parameter": null, "slope_cm-1_per_GPa": null, "kinetic_energy_and_motion": "O 100%; bends NbO₆ groups"}, {"frequency_cm-1": 461, "symmetry": "Bu", "allowed_in": "infrared", "gruneisen_parameter": null, "slope_cm-1_per_GPa": null, "kinetic_energy_and_motion": "O 96%; stretches Nb–O antisymmetrically"}, {"frequency_cm-1": 461, "symmetry": "Au", "allowed_in": "infrared", "gruneisen_parameter": null, "slope_cm-1_per_GPa": null, "kinetic_energy_and_motion": "O 96%; stretches Nb–O antisymmetrically"}, {"frequency_cm-1": 468, "symmetry": "Au", "allowed_in": "infrared", "gruneisen_parameter": null, "slope_cm-1_per_GPa": null, "kinetic_energy_and_motion": "O 96%; stretches Nb–O antisymmetrically"}, {"frequency_cm-1": 482, "symmetry": "Bu", "allowed_in": "infrared", "gruneisen_parameter": null, "slope_cm-1_per_GPa": null, "kinetic_energy_and_motion": "O 97%; stretches Nb–O antisymmetrically"}, {"frequency_cm-1": 490, "symmetry": "Ag", "allowed_in": "Raman", "gruneisen_parameter": null, "slope_cm-1_per_GPa": null, "kinetic_energy_and_motion": "O 99%; stretches Nb–O antisymmetrically"}, {"frequency_cm-1": 494, "symmetry": "Bg", "allowed_in": "Raman", "gruneisen_parameter": null, "slope_cm-1_per_GPa": null, "kinetic_energy_and_motion": "O 99%; stretches Nb–O antisymmetrically"}, {"frequency_cm-1": 511, "symmetry": "Au", "allowed_in": "infrared", "gruneisen_parameter": null, "slope_cm-1_per_GPa": null, "kinetic_energy_and_motion": "O 96%; stretches Nb–O antisymmetrically"}, {"frequency_cm-1": 519, "symmetry": "Bu", "allowed_in": "infrared", "gruneisen_parameter": null, "slope_cm-1_per_GPa": null, "kinetic_energy_and_motion": "O 96%; stretches Nb–O antisymmetrically"}, {"frequency_cm-1": 526, "symmetry": "Ag", "allowed_in": "Raman", "gruneisen_parameter": null, "slope_cm-1_per_GPa": null, "kinetic_energy_and_motion": "O 100%; stretches Nb–O antisymmetrically"}, {"frequency_cm-1": 559, "symmetry": "Bg", "allowed_in": "Raman", "gruneisen_parameter": null, "slope_cm-1_per_GPa": null, "kinetic_energy_and_motion": "O 99%; stretches Nb–O antisymmetrically"}, {"frequency_cm-1": 696, "symmetry": "Bg", "allowed_in": "Raman", "gruneisen_parameter": null, "slope_cm-1_per_GPa": null, "kinetic_energy_and_motion": "O 100%; stretches Nb–O symmetrically"}, {"frequency_cm-1": 724, "symmetry": "Ag", "allowed_in": "Raman", "gruneisen_parameter": null, "slope_cm-1_per_GPa": null, "kinetic_energy_and_motion": "O 100%; stretches Nb–O symmetrically"}], "bulk_modulus_GPa": 117, "percent_change_of_axes_for_1_percent_of_volume": {"a": 0.28, "b": 0.22, "c": 0.47}}, "structure": {"cell": {"a": 5.61, "b": 5.891, "c": 9.712, "beta": 124.28}, "sites": [["Ca", "2a", 0, 0, 0], ["Ca", "4e", 0.2161, 0.0605, 0.7385], ["Nb", "2d", 0.5, 0, 0.5], ["O", "4e", 0.1607, 0.1816, 0.4445], ["O", "4e", 0.2451, 0.7241, 0.4197], ["O", "4e", 0.4016, 0.0616, 0.2724]], "relaxed_in": "r²SCAN", "starting_structure": "a calculated one from the Materials Project"}, "ground_state": {"method": "r²SCAN", "program": "dft", "energy_above_hull_meV_per_atom": 104, "magnetic_order": "ferromagnetic", "kind_of_order_is_decided_in_this_method": false}, "notes_on_the_results": {"notes": ["In frozen waves, with the same functional and other k-points, the mode nearest to the one at 319i cm⁻¹ lies at 286i, so that frequency is doubtful.", "In frozen waves, with the same functional and other k-points, the mode nearest to the one at 130i cm⁻¹ lies at 113i, so that frequency is doubtful.", "If it's really a metal, free electrons largely hide the infrared lines.", "Unless it comes from the unevenness of this run's forces, an imaginary frequency means that in r²SCAN the crystal would distort along that vibration. Moving the atoms along the vibration at 319i cm⁻¹ would lower the space group to P2_1.", "No shift counts as a value, since the structure comes out unstable.", "In at least one of the cells the forces are far from proportional to the displacements, so these figures are rough.", "Its harmonic spectrum, by frozen waves, has a mode of 286i cm⁻¹ at Γ, so the crystal may distort at 0 K, and all of this is for the undistorted structure. r²SCAN can invent an imaginary mode in a magnetic metal: in our test it gave a stable ferromagnet (hcp Co) a large one, in two programs.", "The remaining notes are on the crystal's structure and ground state.", "The magnetic order is undecided, since the lowest states are too close to rank with confidence.", "The crystal's carriers and moments are those of holes in its anions' p bands. A functional without exact exchange spreads such holes too far, and so can a hybrid on the same symmetric structure. A real crystal would probably trap them, on single anions or in bonds between two, and not be a magnetic metal."]}, "run_times": {"this_property": ["r²SCAN relaxation in a fixed cell, 9 runs (20 atoms, 350 k-points, spin-polarised): from 40 s (2 steps) to 80 s (4 steps) on 16 vCPUs (AMD EPYC), summing to 8.4 min.", "r²SCAN finite-difference Γ-point phonons with their ground state, 3 runs (20 atoms, 350 k-points, spin-polarised): 2.5 to 5.4 h each on 16 vCPUs (Intel Xeon), summing to 11 h.", "Together these used 174 vCPU-hours."]}}